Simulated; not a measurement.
{"formula": "Ta3VIr4", "space_group": "P2/m", "property": "electric field gradients and quadrupole couplings", "method": {"name": "r²SCAN", "program": "dft", "known_error": "These runs use's own PAW data, which differ from the ground state's."}, "notes": ["The gradients are for atoms at rest. Vzz is the tensor's principal value of largest size. A coupling is the size of eQVzz/h, for the isotope's tabulated quadrupole moment Q (Stone, IAEA, INDC(NDS)-0833, 2021). A site's number counts its element's sites in the structure's order.", "Spin–orbit coupling is left out, which can move the gradients at and beside Ta and Ir. In our tests it moved some heavy elements' by next to nothing, and Bi's in Bi₂Se₃ by over half."], "caution": "Some of these results are doubtful; see the notes after them.", "values": {"sites": {"Ta1": {"Vzz_1e21_V_per_m2": -4.84, "asymmetry": 0.93, "isotope": "181Ta", "quadrupole_coupling_size_MHz": 371, "highest_NQR_line_MHz": 72.0}, "Ta2": {"Vzz_1e21_V_per_m2": -1.61, "asymmetry": 0.62, "isotope": "181Ta", "quadrupole_coupling_size_MHz": 123, "highest_NQR_line_MHz": 25.3}, "V": {"Vzz_1e21_V_per_m2": -4.03, "asymmetry": 0.05, "isotope": "51V", "quadrupole_coupling_size_MHz": 5.07, "highest_NQR_line_MHz": 1.09}, "Ir1": {"Vzz_1e21_V_per_m2": -5.61, "asymmetry": 0.83, "Vzz_axis": "along b (towards a neighbouring Ir)", "isotope": "191Ir", "quadrupole_coupling_size_MHz": 111, "highest_NQR_line_MHz": 61.3}, "Ir2": {"Vzz_1e21_V_per_m2": -5.4, "asymmetry": 0.14, "Vzz_axis": "at 52° to its shortest bond (to Ta)", "isotope": "191Ir", "quadrupole_coupling_size_MHz": 106, "highest_NQR_line_MHz": 53.4}, "Ir3": {"Vzz_1e21_V_per_m2": 3.4, "asymmetry": 0.08, "Vzz_axis": "at 47° to its shortest bond (to Ta)", "isotope": "191Ir", "quadrupole_coupling_size_MHz": 67.1, "highest_NQR_line_MHz": 33.6}}}, "structure": {"cell": {"a": 4.752, "b": 2.85, "c": 9.3, "beta": 102.78}, "sites": [["Ta", "1a", 0, 0, 0], ["Ta", "2m", 0.2736, 0, 0.7393], ["V", "1g", 0.5, 0, 0.5], ["Ir", "1e", 0.5, 0.5, 0], ["Ir", "1f", 0, 0.5, 0.5], ["Ir", "2n", 0.2355, 0.5, 0.2527]], "relaxed_in": "r²SCAN", "starting_structure": "a calculated one from the Alexandria database"}, "ground_state": {"method": "r²SCAN", "program": "dft", "energy_above_hull_meV_per_atom": 36, "magnetic_order": "none"}, "notes_on_the_results": {"notes": ["At Ir3, a coarser mesh of k-points changes the gradient by 7%.", "By Löwdin's projections in the DFT code, Ir1's d orbitals hold 7.93 electrons, and dxy + dx²−y² − (dxz + dyz)/2 − dz² is +0.01, with z along the axis of Vzz; Ir2's d orbitals hold 7.92 electrons, and dxy + dx²−y² − (dxz + dyz)/2 − dz² is +0.01, with z along the axis of Vzz; Ir3's d orbitals hold 7.92 electrons, and dxy + dx²−y² − (dxz + dyz)/2 − dz² is −0.01, with z along the axis of Vzz. These counts move charge from anions to cations, so they compare only between sites with like neighbours, and to about 0.03 electron. A positive imbalance makes Vzz more positive, but uneven p orbitals, which aren't counted, often outweigh it.", "The gradient at Ir1, Ir2 and Ir3 is less sure than the known error says.", "At Ta1, Ta2 and V, a coarser mesh of k-points may change the gradient by up to a quarter, or by 0.04 × 10²¹ V/m² where it is small.", "Where the asymmetry is near 1, Vzz's sign and axis say little."]}, "run_times": {"this_property": ["r²SCAN single point with electric field gradients (8 atoms, 3,264 k-points): 84 s on 16 vCPUs (Intel Xeon).", "r²SCAN single point with electric field gradients on a coarser k-mesh as a check (8 atoms, 1,540 k-points): 3.7 min on 4 vCPUs (Intel Xeon).", "r²SCAN single point (8 atoms, 840 k-points): 14 s on 16 vCPUs (AMD EPYC).", "Together these used 41 vCPU-minutes."]}}